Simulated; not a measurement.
{"formula": "CsYSnBr6", "space_group": "P312", "property": "electric field gradients and quadrupole couplings", "method": {"name": "r²SCAN+rVV10", "program": "dft", "known_error": "In our tests on 74 crystals, 83 quadrupole couplings of various elements lay typically 10% from the measured ones, and within 25% four times in five, though small ones can be far off."}, "notes": ["The gradients are for atoms at rest. Vzz is the tensor's principal value of largest size. A coupling is the size of eQVzz/h, for the isotope's tabulated quadrupole moment Q (Stone, IAEA, INDC(NDS)-0833, 2021).", "Spin–orbit coupling is left out, which can move the gradients at and beside Sn. In our tests it moved some heavy elements' by next to nothing, and Bi's in Bi₂Se₃ by over half.", "The remaining notes are on the crystal's structure and ground state.", "The gap of a halide in r²SCAN+rVV10 is typically 25 to 35% too narrow, by our tests.", "With spin–orbit coupling a gap in r²SCAN+rVV10 is usually too narrow, so it needn't be nearer the real one than the gap without."], "structure": {"cell": {"a": 7.557, "c": 7.457}, "sites": [["Cs", "1a", 0, 0, 0], ["Y", "1d", "1/3", "2/3", 0.5], ["Sn", "1f", "2/3", "1/3", 0.5], ["Br", "6l", 0.0166, 0.3896, 0.2779]], "relaxed_in": "r²SCAN+rVV10", "starting_structure": "a calculated one from the Alexandria database"}, "values": {"sites": {"Cs": {"Vzz_1e21_V_per_m2": -0.87, "asymmetry": 0.0, "isotope": "133Cs", "quadrupole_coupling_size_MHz": 0.072, "highest_NQR_line_MHz": 0.015}, "Y": {"Vzz_1e21_V_per_m2": -0.9, "asymmetry": 0.0}, "Sn": {"Vzz_1e21_V_per_m2": 0.13, "asymmetry": 0.0}, "Br": {"Vzz_1e21_V_per_m2": -10.1, "asymmetry": 0.63, "Vzz_axis": "at 89° to its shortest bond (to Y)", "isotope": "79Br", "quadrupole_coupling_size_MHz": 75.6, "highest_NQR_line_MHz": 40.2}}}, "ground_state": {"method": "r²SCAN+rVV10", "program": "dft", "energy_above_hull_meV_per_atom": 49, "magnetic_order": "none"}, "notes_on_the_results": {"notes": ["By Löwdin's projections, Br's p orbital along the axis of Vzz holds 1.88 electrons, and the two across it 1.76 each on average. These counts move charge from anions to cations, so they compare only between sites with like neighbours, and to about 0.03 electron. In our tests an imbalance of under 0.2 electron followed the gradient poorly."]}, "run_times": {"this_property": ["r²SCAN+rVV10 single point with electric field gradients (9 atoms, 5×5×5 k-mesh): 27 s on 4 vCPUs (Intel Xeon).", "r²SCAN+rVV10 single point (9 atoms, 5×5×5 k-mesh): 34 s on 4 vCPUs (Intel Xeon).", "Together these used 4.1 vCPU-minutes."]}}